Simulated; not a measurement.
{"formula": "SrCaY2S4", "space_group": "P2/m", "property": "orbital make-up of the electronic states", "method": {"name": "r²SCAN, with Löwdin's projections of the states", "program": "our DFT code", "known_error": "In our tests on 61 crystals, our DFT code and VASP agreed within 0.05 eV on a centre and 1 point on a share nine times in ten, but another choice of orbitals often changes a share by 10 to 60% of itself, and typically moves a centre by 0.1 eV, or by 0.3 for an early metal's d and 0.7 for a metal's p."}, "notes": ["Our DFT code projects the states on free atoms' orbitals, made orthogonal by Löwdin's method, and our own script averages over energy, so counts and shares are approximate.", "A shell's centre is the mean energy of the middle 80% of its filled states, over all its element's atoms, and its marks are the means around their 10% and 90% points. Its count includes its share of the bonds, so a formally empty shell has one too.", "Energies are from the Fermi level, and states are counted down to −17 eV. A shell may have gaps between its marks, so its centre is a mean and needn't be a level. Weight in a distant band can pull a mark far out, and the centre too.", "Densities of states are of both spins, and are converged to about 5%, except beside narrow peaks and in dips. Those at the Fermi level are averaged over about 0.1 eV, so beside a steep edge they take in its tail.", "The rest of the states lies in shells that aren't named, such as most elements' outer s, or in no orbital, as between the atoms. Most metals' empty p shells aren't projected on, so their neighbours' counts and shares take in part of that weight.", "The empty d shells of Sr and Ca are projected on for the shares, and not for the counts.", "The d shells of Sr, Ca and Y are wide enough to take in part of the neighbours' states, so their weight in the filled states and at the Fermi level can be too high."], "structure": {"cell": {"a": 6.902, "b": 3.986, "c": 7.033, "beta": 109.06}, "sites": [["Sr", "1a", 0, 0, 0], ["Ca", "1e", 0.5, 0.5, 0], ["Y", "1f", 0, 0.5, 0.5], ["Y", "1g", 0.5, 0, 0.5], ["S", "2m", 0.2526, 0, 0.7398], ["S", "2n", 0.2608, 0.5, 0.2651]], "relaxed_in": "r²SCAN", "starting_structure": "a calculated one from the Alexandria database"}, "values": {"filled_shells": {"Y 4d": {"electrons_per_atom": 2.1, "centre_eV": null, "lower_mark_eV": null, "upper_mark_eV": -0.2}, "S 3p": {"electrons_per_atom": 5.0, "centre_eV": -5.03, "lower_mark_eV": -6.1, "upper_mark_eV": -4.2}}, "states_at_the_fermi_level_per_eV_per_atom": 0.34, "mean_states_per_eV_per_atom_in_ranges_from_the_fermi_level": {"−1.5 to 0 eV": 0.17, "−0.3 to 0 eV": 0.33, "0 to 0.3 eV": 0.34, "0 to 1.5 eV": 0.46}, "shares_at_the_fermi_level_percent": {"Y 4d": 63, "Sr 4d": 12, "Ca 3d": 10, "S 3p": 8, "the rest": 7}, "states_at_the_fermi_level_per_eV_per_atom_of_its_element": {"Sr 4d": 0.33, "Ca 3d": 0.27, "Y 4d": 0.86, "S 3p": 0.058}}, "ground_state": {"method": "r²SCAN", "program": "our DFT code", "energy_above_hull_meV_per_atom": 35, "magnetic_order": "none"}, "notes_on_the_results": {"notes": ["Part of Y 4d lies far down, among the s bands, which pull its lower mark down to −11.8 eV, and can pull its centre too, which comes out at −4.30 eV, so neither is given as a value.", "Within 1.5 eV of the Fermi level the density of states, per eV and atom and averaged over about 0.1 eV, is highest (0.57) at the upper end of that range. Unaveraged, it is under 0.002, as in a gap or a very light band, from about −3.56 to −1.36 eV."]}, "run_times": {"this_property": ["Our DFT code, r²SCAN single point with density of states, 2 runs (8 atoms, 324 k-points, 1,700-point k-mesh for the density of states): 23 to 25 s each on 16 vCPUs (AMD EPYC).", "Of these, the runs added for the analysis of the shells (methods run: r²SCAN) used 6.7 vCPU-minutes.", "Of these, the runs added for the analysis of the Fermi level (methods run: r²SCAN) used 6.1 vCPU-minutes.", "A calculation may also rest on runs that weren't added for it."]}}